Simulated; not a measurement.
{"formula": "Sc5Ge2Bi2", "space_group": "Cmce", "property": "electric field gradients and quadrupole couplings", "method": {"name": "r²SCAN", "program": "dft", "known_error": "In our tests on 74 crystals, 83 quadrupole couplings of various elements lay typically 10% from the measured ones, and within 25% four times in five, though small ones can be far off."}, "notes": ["The gradients are for atoms at rest. Vzz is the tensor's principal value of largest size. A coupling is the size of eQVzz/h, for the isotope's tabulated quadrupole moment Q (Stone, IAEA, INDC(NDS)-0833, 2021, and for Bi arXiv:2503.19488). A site's number counts its element's sites in the structure's order. The gradients are calculated with harder PAW data than usual, which can change the gradients at elements other than Bi by about a tenth.", "Spin–orbit coupling is left out, which can move the gradients at and beside Bi. In our tests it moved some heavy elements' by next to nothing, and Bi's in Bi₂Se₃ by over half."], "caution": "Some of these results are doubtful; see the notes after them.", "structure": {"cell": {"a": 14.457, "b": 7.528, "c": 7.542}, "sites": [["Sc", "4a", 0, 0, 0], ["Sc", "16g", 0.1206, 0.1585, 0.3404], ["Ge", "8f", 0, 0.1436, 0.6416], ["Bi", "8d", 0.2061, 0, 0]], "relaxed_in": "r²SCAN", "starting_structure": "a calculated one from the Alexandria database"}, "values": {"sites": {"Sc1": {"Vzz_1e21_V_per_m2": 2.59, "asymmetry": 0.04, "isotope": "45Sc", "quadrupole_coupling_size_MHz": 13.8, "highest_NQR_line_MHz": 2.95}, "Sc2": {"Vzz_1e21_V_per_m2": -1.59, "asymmetry": 0.09, "isotope": "45Sc", "quadrupole_coupling_size_MHz": 8.47, "highest_NQR_line_MHz": 1.81}, "Ge": {"Vzz_1e21_V_per_m2": 4.83, "asymmetry": 0.42, "isotope": "73Ge", "quadrupole_coupling_size_MHz": 22.9, "highest_NQR_line_MHz": 3.76}, "Bi": {"Vzz_1e21_V_per_m2": -11.0, "asymmetry": 0.67, "Vzz_axis": "along a (towards a neighbouring Sc)", "isotope": "209Bi", "quadrupole_coupling_size_MHz": 112, "highest_NQR_line_MHz": 18.0}}}, "ground_state": {"method": "r²SCAN", "program": "dft", "energy_above_hull_meV_per_atom": 0, "magnetic_order": "none"}, "notes_on_the_results": {"notes": ["By Löwdin's projections, Bi's p orbital along the axis of Vzz holds 1.36 electrons, and the two across it 1.34 each on average. These counts move charge from anions to cations, so they compare only between sites with like neighbours, and to about 0.03 electron. In our tests an imbalance of under 0.2 electron followed the gradient poorly.", "At Sc1, Sc2 and Ge, a coarser mesh of k-points may change the gradient by up to a quarter, or by 0.04 × 10²¹ V/m² where it is small."]}, "run_times": {"this_property": ["r²SCAN single point with electric field gradients, 2 runs (18 atoms, 800 eV cutoff): 1.8 min (240 k-points) and 2.2 min (560 k-points) on 16 vCPUs (Intel Xeon).", "r²SCAN single point (18 atoms, 240 k-points): 38 s on 16 vCPUs (Intel Xeon).", "Together these used 75 vCPU-minutes."]}}